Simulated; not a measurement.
{"film": "amorphous In–Ga oxide (In:Ga = 2:1)", "defect": "an oxygen vacancy", "method": "Plane-wave PAW DFT in VASP 6.6.1, with the potentials In_d, Ga_d_GW, Zn, O and H, at 450 eV, in a periodic amorphous cell of about 72 metal atoms, made self-consistent at the one k-point (¼, ¼, ¼). Each run begins with a rough one in PBEsol, which in a charged cell gives a BRMIX warning, as it starts from neutral atoms. Every run is a single point at a structure that r²SCAN relaxed in our DFT code, in a cell that a learned potential had quenched. A defect's structure is a minimum from a search about one site. It needn't be the lowest there, nor its charge the stable one. The cell has one defect for about 100 O, and a uniform background cancels any charge. Its O are matched to the perfect film's by the least movement, which also names any vacant site, and a distance from the defect is from the nearest of that site and its H. r²SCAN and LAK are meta-GGAs, and HSE06 is a screened hybrid. A quadrupole coupling, as NMR sees it, is C_Q = eQV_zz/h, where V_zz is the largest principal value in size of the electric field gradient at the nucleus, with the atoms at rest and no spin. η is that tensor's asymmetry, from 0 to 1, and near 1 the sign of C_Q means little. Q is 2.85783 for ²H, −25.58 for ¹⁷O, 772 for ¹¹⁵In, 107 for ⁷¹Ga and 122 for ⁶⁷Zn, in mb (Pyykkö, Mol. Phys. 116, 1328, 2018), the last good to 8%. The cores are frozen, so their polarisation is left out. The atoms described are any H, any hydroxyl's O, the nearest metal to any H on metal and, where electrons are trapped, the nearby metal or pair of metals whose spheres gain most s electrons in r²SCAN. Beside an H, those must also match the metals that hold the electrons in our DFT code. If that leaves no O or no metal, the most changed one is added, which is that within 4 Å whose 1s level the defect moves most, up or down. In, Ga and Zn count as bonded to O within 2.65, 2.35 and 2.5 Å, and to H within 2.45, 2.2 and 2.25, and H to O within 1.3. Sites with no such form, which can be most of them, give no value. Two sites that lead to one form count once, and a quantity is over those that have it in all its methods.", "film's_making": "The film is modelled by 8 cubic, periodic and stoichiometric cells of 180 atoms, with no surface and no hydrogen of their own. A learned potential cooled each from a melt, at 10 K/ps from 1,900 to 700 K, at no pressure. r²SCAN relaxed the cells to zero pressure, though a cube keeps a shear stress of about 1 GPa, and aged them: it put a vacancy (neutral, and +2) or a proton at each O, or a hydride beside each metal atom, relaxed, undid that and relaxed again, and kept any form that was over 0.04 eV lower with no O–O or metal–metal bond. A wider search can still find lower ones. A sputtered or ALD film isn't made so, and its structure may differ.", "known_errors": "Against PySCF's r²SCAN with all electrons in 11 small molecules, the gradients at In, Ga and Zn were on average 10 to 12% too small with the usual potentials, and 2 to 4% with semicore ones, which free the next s and p shells. With either they were about 4% too small at O, and 3% too large at H. In four cells of amorphous InGaZnO₄, semicore potentials raised In's by 10%, Ga's by 9% and Zn's by 4%. No value here is corrected for that. In five defects' cells with the usual potentials, a cutoff of 600 eV or four k-points moved an element's in r²SCAN by under 1% on average. No larger cell was tried, and no second code has repeated a film.", "lab_check": "Against seven measured couplings of Zn, Ga and O in crystalline oxides and hydroxides, r²SCAN's median miss was 20%, which misses our bar of 15%, LAK's 20% and HSE06's 18%. r²SCAN's were 20 to 26% too small at three Ga, 43% at the one Zn, and up to 17% too large at three O. With semicore potentials, which we tried afterwards, its median miss was 18%. We found none at In or H, or in a film.", "summary_of": "Quadrupole couplings", "density_g/cm³": 6.44, "cells": 8, "the size of ¹¹⁵In's C_Q at a metal with a share of the trapped electrons at charge 0, in MHz": {"values": 40, "how_many_of_those_are_of_a_form_that": {"leaves a lasting rearrangement of the film": 5, "is shallow in r²SCAN, and may ionise in a larger cell": 12, "relaxes to another structure in HSE06": 2}, "mean": {"r²SCAN": 211, "LAK": 218, "HSE06": 225}, "standard_deviation": {"r²SCAN": 91, "LAK": 91, "HSE06": 95}, "mean_by_the_atom's_neighbours,_or_for_a_hydroxyl's_H_by_its_O's": {"3 O (5 values)": {"r²SCAN": 280, "LAK": 288, "HSE06": 296}, "4 O (16 values)": {"r²SCAN": 226, "LAK": 234, "HSE06": 242}, "5 O (19 values)": {"r²SCAN": 180, "LAK": 186, "HSE06": 193}}}, "the size of ¹¹⁵In's C_Q at the most changed metal within 4 Å at charge +2, in MHz": {"values": 21, "how_many_of_those_are_of_a_form_that": {"leaves a lasting rearrangement of the film": 6, "lies over another that a wider search found at its site": 4}, "mean": {"r²SCAN": 268, "LAK": 265, "HSE06": 283}, "standard_deviation": {"r²SCAN": 87, "LAK": 86, "HSE06": 93}, "least": {"r²SCAN": 72, "LAK": 71, "HSE06": 77}, "most": {"r²SCAN": 473, "LAK": 465, "HSE06": 501}, "mean_by_the_atom's_neighbours,_or_for_a_hydroxyl's_H_by_its_O's": {"4 O (4 values)": {"r²SCAN": 337, "LAK": 332, "HSE06": 356}, "5 O (12 values)": {"r²SCAN": 276, "LAK": 274, "HSE06": 293}, "6 O (5 values)": {"r²SCAN": 192, "LAK": 190, "HSE06": 201}}}, "the size of ¹⁷O's C_Q at the most changed O within 4 Å at charge +2, in MHz": {"values": 35, "how_many_of_those_are_of_a_form_that": {"leaves a lasting rearrangement of the film": 12, "relaxes to another structure in HSE06": 2, "lies over another that a wider search found at its site": 9}, "mean": {"r²SCAN": 4.2, "LAK": 3.94, "HSE06": 4.38}, "standard_deviation": {"r²SCAN": 1.36, "LAK": 1.25, "HSE06": 1.41}, "least": {"r²SCAN": 1.67, "LAK": 1.65, "HSE06": 1.74}, "most": {"r²SCAN": 6.2, "LAK": 5.9}, "mean_by_the_atom's_neighbours,_or_for_a_hydroxyl's_H_by_its_O's": {"In2Ga (11 values)": {"r²SCAN": 4.83, "LAK": 4.51, "HSE06": 5.06}, "In2Ga2 (7 values)": {"r²SCAN": 2.81, "LAK": 2.7, "HSE06": 2.89}, "In3 (5 values)": {"r²SCAN": 5.26, "LAK": 4.87, "HSE06": 5.54}, "In3Ga (6 values)": {"r²SCAN": 3.24, "LAK": 3.08, "HSE06": 3.39}, "InGa2 (4 values)": {"r²SCAN": 5.68, "LAK": 5.31, "HSE06": 5.87}}}, "the size of ¹⁷O's C_Q at the most changed O within 4 Å at charge 0, in MHz": {"values": 29, "how_many_of_those_are_of_a_form_that": {"leaves a lasting rearrangement of the film": 5, "is shallow in r²SCAN, and may ionise in a larger cell": 8, "relaxes to another structure in HSE06": 2}, "mean": {"r²SCAN": 3.68, "LAK": 3.48, "HSE06": 3.82}, "standard_deviation": {"r²SCAN": 1.15, "LAK": 1.06, "HSE06": 1.21}, "most": {"r²SCAN": 6.31, "LAK": 5.91, "HSE06": 6.54}, "mean_by_the_atom's_neighbours,_or_for_a_hydroxyl's_H_by_its_O's": {"In2Ga (4 values)": {"r²SCAN": 4.99, "LAK": 4.62, "HSE06": 5.2}, "In2Ga2 (6 values)": {"r²SCAN": 3.56, "LAK": 3.37, "HSE06": 3.67}, "In3Ga (8 values)": {"r²SCAN": 2.7, "LAK": 2.58, "HSE06": 2.76}, "In4 (3 values)": {"r²SCAN": 3.21, "LAK": 3.03, "HSE06": 3.42}, "InGa2 (5 values)": {"r²SCAN": 4.25, "LAK": 4.05, "HSE06": 4.42}}}, "the size of ⁷¹Ga's C_Q at a metal with a share of the trapped electrons at charge 0, in MHz": {"values": 16, "how_many_of_those_are_of_a_form_that": {"leaves a lasting rearrangement of the film": 5, "is shallow in r²SCAN, and may ionise in a larger cell": 3, "relaxes to another structure in HSE06": 2}, "mean": {"r²SCAN": 16.4, "LAK": 17.2, "HSE06": 17.0}, "standard_deviation": {"r²SCAN": 5.6, "LAK": 5.8, "HSE06": 5.8}, "least": {"r²SCAN": 9.1, "LAK": 10.1, "HSE06": 9.3}, "most": {"r²SCAN": 29.7, "LAK": 30.7}, "mean_by_the_atom's_neighbours,_or_for_a_hydroxyl's_H_by_its_O's": {"3 O (12 values)": {"r²SCAN": 15.5, "LAK": 16.4, "HSE06": 16.1}, "4 O (4 values)": {"r²SCAN": 19.2, "LAK": 19.5, "HSE06": 19.9}}}, "the size of ⁷¹Ga's C_Q at the most changed metal within 4 Å at charge +2, in MHz": {"values": 14, "how_many_of_those_are_of_a_form_that": {"leaves a lasting rearrangement of the film": 6, "relaxes to another structure in HSE06": 2, "lies over another that a wider search found at its site": 5}, "mean": {"r²SCAN": 21.6, "LAK": 21.7, "HSE06": 22.4}, "standard_deviation": {"r²SCAN": 7.3, "LAK": 7.3, "HSE06": 7.5}, "least": {"r²SCAN": 9.0, "LAK": 9.1, "HSE06": 9.4}, "most": {"r²SCAN": 33.2, "LAK": 33.1, "HSE06": 34.2}}}